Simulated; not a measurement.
{"title": "Diffusion of Ta through OsAl, by Os vacancies", "series": ["Guests in OsAl, on the Os site", "Ta in intermetallic compounds, on a host atom's site"], "method": "Plane-wave PAW DFT in our DFT code, in a neutral periodic cell of the ideal crystal, of fixed size, at 0 K, with no zero-point energy or spin–orbit coupling. The learned potential PET-MAD-S 1.6 proposed starting structures, and gives none of the values. r²SCAN relaxed them with quicker settings: a 2×2×2 k-mesh, a smearing of 0.2 eV, coarser grids, larger cores for a host's late metals, and plane waves that fade out around 390 eV. r²SCAN's energies are single points at those structures, on a 5×5×5 mesh (interpolated from a coarser one) with that cutoff at 570 eV and a search for lower electronic and magnetic states, and are extrapolated from a smearing of 0.1 eV to none. PBEsol, RPBE and optB86b-vdW gave single points on the coarse mesh, with spin only where r²SCAN has moments and with those structures stretched to each one's own lattice, and take r²SCAN's correction for the mesh. Tantalum has 13 valence electrons.", "search": "The potential found 10 forms and tried 57 paths between them. r²SCAN then made 8 relaxations, screened the saddles that could matter by single points, and made 6 climbing-image elastic bands, from bent starts. No saddle's vibrations were calculated. The search allows one vacancy, within 5.4 Å of the guest, and at most one host atom on a wrong site, so it leaves out clusters of vacancies. This is diffusion through the perfect lattice, while in a real film grain boundaries are often much faster.", "definitions": "The migration barrier is the highest saddle of the lowest path found on which the guest can travel without end, over the defect's lowest form. The pair has to travel as a whole, so the vacancy must also get round the guest, or leave it and come back. A binding energy is positive where the two attract. The activation energies are the highest saddle over the lone guest on its site, with and without the cost of making the vacancy, and hold at low temperature while few guests are paired. But where a vacancy costs less than the binding energy, most guests on these sites are paired in equilibrium, so the one with equilibrium vacancies counts from the pair, and equals the migration barrier. Clusters aren't allowed for. A guest that prefers another sort of site has to pay that difference too. A removed host atom goes to a reservoir at either of two limits. Each is where the host meets that pure element (hexagonal close-packed Os; face-centred cubic Al) or, if that comes first, where the other element's vacancies cost nothing. Each method has its own limits, which are named as in r²SCAN. These are outer bounds, which ignore antisites, the host's other compounds and any that the guest would form. A relaxation volume is by how much the defect would swell a free crystal, and directions are on the conventional cell's three axes.", "known_errors": "Against measurements, the main method's activation energies with equilibrium vacancies, taken at a pure element's chemical potential or midway between the two and not at these records' narrower limits, were 51% off on average (2.25 eV, and at worst 101% too high, for Mo in MoSi₂) for 10 cases in TiC, ZrC, NbC, NiAl, MoSi₂, TiSi₂, CoSi₂ and TiN, and 9 were too high. That misses our mark for the values. The other functionals erred alike. The cell's size and the search's limits explain a part. The rest, which wasn't tested, is probably that real samples are off stoichiometry, and diffuse by clusters of defects or along boundaries. So diffusion in a real film may be many decades faster. The barrier wasn't checked apart from the other terms. In tests, a final mesh 1.6 times as dense moved 9 barriers by 0.01 eV on average (0.4% of their size, and 0.03 eV at most), and 21 vacancies' formation energies by 0.03 eV on average (1.4% of their size, and 0.13 eV at most). Cells of twice the size moved 14 barriers by 0.09 eV on average (3.0% of their size, and 0.39 eV at most), and 12 vacancies' formation energies by 0.07 eV on average (2.3% of their size, and 0.29 eV at most). VASP in our DFT code's place moved 7 barriers by 0.01 eV on average (0.3% of their size, and 0.02 eV at most), and 4 vacancies' formation energies by 0.01 eV on average (0.3% of their size, and 0.02 eV at most). The search can miss a lower path or form. Of 53 routes that a test searched again, twice as hard and with other potentials, 4 ended with a saddle or a resting form over 0.1 eV lower, and 2 with one that much higher, by up to 23% of the barrier. Binding energies are less sure in proportion. The denser mesh moved 7 of them by 0.03 eV on average (9% of their size, and 0.06 eV at most), and the larger cells moved 10 by 0.04 eV (10%, and 0.14 eV at most).", "doubts": ["Some of these results are doubtful; see the notes after them."], "host": {"name": "OsAl", "structure": "CsCl type", "space_group": "Pm-3m (221)", "r²SCAN lattice constants, Å": [2.998, 2.998, 2.998], "r²SCAN bulk modulus, GPa": 253, "supercell": "108 sites, at least 12.72 Å from their images", "formation energy, eV per atom": {"r²SCAN": -0.44, "PBEsol": -0.35, "RPBE": -0.36, "optB86b-vdW": -0.37}, "r²SCAN mean Bader charges, e": {"Os": -2.29, "Al": 2.29}, "r²SCAN chemical potentials, in eV from the pure elements'": {"Os-rich": {"Os": 0.0, "Al": -0.89}, "Al-rich": {"Os": -0.89, "Al": 0.0}}}, "values": {"migration barrier, eV": {"PBEsol": 3.63, "RPBE": 3.36, "optB86b-vdW": 3.44}, "vacancy's formation energy, eV": {"against pure Os": {"r²SCAN": 1.46, "PBEsol": 1.39, "RPBE": 1.25, "optB86b-vdW": 1.36}, "Os-rich": {"r²SCAN": 1.46, "PBEsol": 1.39, "RPBE": 1.25, "optB86b-vdW": 1.36}, "Al-rich": {"r²SCAN": 0.57, "PBEsol": 0.69, "RPBE": 0.53, "optB86b-vdW": 0.63}}, "activation energy with equilibrium vacancies, eV": {"Os-rich": {"PBEsol": 4.11, "RPBE": 3.72, "optB86b-vdW": 3.92}, "Al-rich": {"PBEsol": 3.63, "RPBE": 3.36, "optB86b-vdW": 3.44}}, "r²SCAN binding energy of a pair 5.19 Å apart, partly with the quicker settings, eV": 0.14, "the path's highest hop that moves the guest": {"its top over the lowest pair, eV": {"r²SCAN": 2.47, "PBEsol": 2.32, "RPBE": 2.23, "optB86b-vdW": 2.27}}, "directions": "That barrier is for travel in all three dimensions."}, "rates": {"about": "Each is log₁₀ of a rate in s⁻¹, as ν exp(−E/kT) with that functional's energy. ν is 3.1 THz, the frequency in a sine-shaped well of the limiting hop's r²SCAN height, length and mass. That leaves out the entropy and the number of equivalent hops, which can add two or more decades, and an error of 0.1 eV is 0.75 decades at 400 °C.", "one pair's passages over the highest saddle": {"100 °C": {"r²SCAN": -36.2, "PBEsol": -36.6, "RPBE": -32.8, "optB86b-vdW": -33.9}, "400 °C": {"r²SCAN": -14.5, "PBEsol": -14.7, "RPBE": -12.6, "optB86b-vdW": -13.2}, "800 °C": {"r²SCAN": -4.4, "PBEsol": -4.6, "RPBE": -3.3}}}, "the lowest form, in r²SCAN": {"form": "The guest is on a site of Al, 0.09 Å from its centre. Empty or shared site: Os (2.5 Å from the guest). An atom of Al (2.8 Å from the guest) stands on a site of Os.", "guest's nearest atoms' distances, Å": {"Os": [2.58, 2.62, 2.62, 2.65, 2.65, 2.66], "Al": [2.76, 2.93, 2.94, 2.99, 3.03, 3.1, 3.1]}, "guest's Bader charge, e": 1.35, "guest's Bader volume, Å³": 13.1, "guest's moment, μB": 0.0, "relaxation volume, Å³": 5.0, "atoms around the guest (x y z from it, Å)": "Os 1.55 1.46 -1.46; Os -1.51 -1.59 -1.44; Os -1.51 1.43 1.60; Os 1.54 1.47 1.57; Os 1.55 -1.57 -1.47; Os 1.48 -1.56 1.57; Al -1.55 -1.61 1.62; Al 0.01 -0.05 -2.93; Al 0.01 2.94 0.05; Al -2.99 0.02 -0.02; Al 3.03 -0.07 0.07; Al 0.08 -0.01 3.10; Al 0.08 -3.10 0.01"}, "the highest saddle, in r²SCAN": {"on a hop in which": "an atom of Os moves 3.07 Å", "that atom's nearest atoms' distances, Å": {"Al": [2.32, 2.39, 2.41], "Ta": [2.47]}, "guest's nearest atoms' distances, Å": {"Os": [2.47, 2.56, 2.6, 2.61, 2.65], "Al": [2.81, 2.97, 2.97, 2.99, 3.07, 3.17]}, "guest's Bader charge, e": 1.23, "guest's Bader volume, Å³": 13.0, "guest's moment, μB": 0.0, "relaxation volume, Å³": 11.4, "atoms around the guest (x y z from it, Å)": "Os 1.81 0.08 1.67; Os -1.44 -1.52 -1.48; Os -1.44 1.59 -1.42; Os -1.47 -1.46 1.57; Os 1.61 -1.45 -1.46; Os 1.61 1.51 -1.46; Al -1.64 1.62 1.60; Al 0.11 -2.96 0.07; Al 0.07 0.04 -2.97; Al -2.99 -0.02 -0.02; Al 0.17 3.06 0.02; Al -0.08 0.01 3.17; Al 3.31 0.03 -0.18"}, "path": {"about": "Energies here are r²SCAN's with the quicker settings, over form A, which is the lowest with the final ones. These hops can be repeated without end, and each round advances the guest by 2.12 Å along [1 0 1] on average.", "forms": {"A": {"energy, eV": 0.0, "form": "The guest is on a site of Al, 0.09 Å from its centre. Empty or shared site: Os (2.5 Å from the guest). An atom of Al (2.8 Å from the guest) stands on a site of Os."}, "B": {"energy, eV": 0.05, "form": "The guest is on a site of Al, 0.06 Å from its centre. Empty or shared site: Os (2.6 Å from the guest). An atom of Al (2.8 Å from the guest) stands on a site of Os."}, "C": {"energy, eV": 0.88, "form": "The guest is on a site of Os, 0.09 Å from its centre. Empty site: Os (4.2 Å from the guest)."}}, "hops": [{"from": "A", "to": "B", "in which": "an atom of Os moves 3.07 Å", "top, eV": 3.72}, {"from": "B", "to": "A", "in which": "an atom of Os moves 3.07 Å", "top, eV": 3.72}, {"from": "A", "to": "C", "top, eV": 2.47}, {"from": "C", "to": "A", "top, eV": 2.47}, {"from": "A", "to": "A", "in which": "an atom of Al moves 2.53 Å and an atom of Al moves 2.53 Å", "top, eV": 1.61}]}, "notes_on_the_results": {"doubts": ["A host atom's hop limits the path, and atoms can take wrong sites well under its top. Cycles with two host atoms on wrong sites weren't tried, so the barrier is an upper bound.", "The host's atoms are arranged otherwise in the lowest pair than round the lone vacancy. The other methods take r²SCAN's choice for each, which may itself make their binding energies differ."]}, "run_times": ["r²SCAN relaxation of the perfect supercell, in our DFT code (108 atoms): 31 s on 16 vCPUs (AMD EPYC).", "r²SCAN single points at the full cutoff, on the fine mesh with a search for lower electronic states, and on the coarse mesh, in our DFT code, 8 runs (107 to 108 atoms): 36 to 91 s each on one H100.", "single points in PBEsol, RPBE, optB86b-vdW, in our DFT code, 4 runs (107 to 108 atoms): 10 to 31 s each on one H100.", "relaxations of a reference crystal or molecule in each functional, in our DFT code, 8 runs (1 to 2 atoms): 6 to 24 s each on 8 vCPUs (AMD EPYC).", "a search for forms and paths with the learned potential PET-MAD-S 1.6, which only proposes structures (107 atoms): 813 s on 8 vCPUs (AMD EPYC).", "a stretch of the search for the lowest path, which is many r²SCAN relaxations and elastic bands, in our DFT code (107 atoms): 110 s on one H100.", "a search for single sites' forms with the learned potential PET-MAD-S 1.6, which only proposes structures, 2 runs (107 to 108 atoms): 54 to 306 s each on 4 vCPUs (Intel Xeon).", "r²SCAN relaxations of one site, in our DFT code, 2 runs (107 to 108 atoms): 28 to 138 s each on 8 vCPUs (AMD EPYC, Intel Xeon 6975P-C)."]}